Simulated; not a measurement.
{"formula": "SrLaCu3", "space_group": "Cmcm", "property": "optical response and colour of a metal", "method": {"name": "r²SCAN", "program": "dft", "known_error": "In our tests on 21 metals, its reflectance near 633 nm missed the measured one by 4 percentage points in the median, but by 19 to 28 in copper, TiN and AuAl₂, and in an earlier test by 38 in VN."}, "notes": ["The spectrum is that of independent particles, without local fields or spin–orbit coupling. The free electrons' damping isn't calculated, but taken as 0.1 eV. The transitions between bands are smeared by 0.1 eV, and their lifetimes, which would smooth peaks and dips, are left out.", "A reflectance is a flat surface's at normal incidence, and the colour is that of its mirror reflection in daylight. They and ε are means over polarisations. The film is free-standing and has that mean ε, and the sunlight is AM1.5G. The sphere is far smaller than the wavelength, and a value for a range is a mean over photon energy.", "The lowest plasmon is taken as the first energy at which ε₁ rises through zero with an ε₂ under 2, or under 5 if that zero is sharp. The strongest peak of energy loss can lie far higher. Over 8 eV ε₁ often grazes zero, so the plasmon can be many eV wide, and another zero could have counted. Its energy hasn't been tested against measurement."], "values": {"unscreened_plasma_energy_of_free_electrons_eV": 3.71, "least_unscreened_plasma_energy_over_polarisations_eV": 3.38, "polarisation_of_plasmon_and_onset": "along c", "lowest_plasmon_eV": 10.86, "interband_onset_eV": null, "reflectance_percent": {"450 nm": 47, "550 nm": 56, "633 nm": 68, "650 nm": 69}, "permittivity_at_633_nm": {"ε1": -9.3, "ε2": 8.7}, "interband_ε2": {"0.5 eV": 69, "0.75 eV": 46, "1 eV": 41, "1.25 eV": 28, "1.5 eV": 18, "2 eV": 8.1, "3 eV": 7.1, "5 eV": 3.4}, "plasmonic_quality_−ε1/ε2_at_633_nm": 1.1, "colour_CIELAB": {"L*": 80, "a*": 7, "b*": 10, "C*": 13}, "sunlight_absorbed_by_an_opaque_piece_percent": 35, "daylight_through_a_10_nm_film_percent": 46, "width_of_hyperbolic_range_eV": 0.0, "absorption_of_a_small_sphere_in_water_um2_per_um3": {"400 to 700 nm": 30, "700 to 1350 nm": 4.8}, "mean_interband_ε2_from_800_to_2500_nm": 38}, "structure": {"cell": {"a": 4.023, "b": 28.076, "c": 4.288}, "sites": [["Sr", "4c", 0, 0.1948, 0.25], ["La", "4c", 0, 0.935, 0.25], ["Cu", "4c", 0, 0.349, 0.25], ["Cu", "4c", 0, 0.5216, 0.25], ["Cu", "4c", 0, 0.6089, 0.25]], "relaxed_in": "r²SCAN", "starting_structure": "a calculated one from the Alexandria database"}, "ground_state": {"method": "r²SCAN", "program": "dft", "energy_above_hull_meV_per_atom": 34, "magnetic_order": "none"}, "notes_on_the_results": {"notes": ["The free electrons' plasma energy is 3.71 eV (3.4 along a, 3.4 along b and 4.3 along c). The plasmon is given for light polarised along c, where the crystal conducts best. With the transitions between bands, the lowest plasmon lies at 10.86 eV, where that polarisation's ε₁ rises through zero and ε₂, with the free electrons' part, is 0.75.", "For light polarised along c, the ε₂ of the transitions between bands is already over 1 at 0.3 eV, the lowest energy that is looked at, so no onset is given. A clear window, in which it stays under 1 just above the plasmon, is looked for only where the plasmon lies under 5 eV.", "At 633 nm, by axis, ε is −7.1 + 8.8i along a, −11 + 7.7i along b and −10 + 9.5i along c. Depending on the polarisation, it reflects 62% along a, 73% along b and 69% along c, a contrast of 11 points.", "The absorption of a small sphere of it in water has no strong, clear peak between 0.5 and 5 eV, but rises to 116 μm² per μm³ by 5 eV. The sphere's plasmon needs ε₁ near −3.5 and a small ε₂.", "From 3.17 eV to 3.61 eV, ε₁ is negative for one polarisation and positive for another. But to count as hyperbolic it has to be larger in size than ε₂ in both, and no such range is 0.05 eV wide. Within that stretch it comes nearest at 3.32 eV, where ε is 0.23 + 7.4i along a, −2.2 + 7.5i along b and −4.0 + 5.7i along c.", "r²SCAN puts the filled d bands of Cu too high, so any transitions from them begin too low, in a true metal by some tenths of an eV. Local fields would change ε most for light polarised perpendicular to its layers. r²SCAN misplaces the f levels of La, so the transitions from or to them are unreliable."]}, "run_times": {"this_property": ["r²SCAN single point with independent-particle optics (10 atoms, 432 k-points, 182 bands, k·p interpolation between the k-points): 3.0 min on 4 vCPUs (AMD EPYC)."]}}